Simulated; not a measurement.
{"formula": "KCr3O8", "space_group": "C2/m", "property": "magnetic ground state among collinear orders", "method": {"name": "r²SCAN+U (U = 1 eV on Cr)", "program": "dft", "known_error": "On oxides and halides with a U in our tests, it told rightly whether a magnet has a net moment or is an antiferromagnet in 158 of 184, missed measured ordered moments by 0.3 μB on average, and gave an order to 10 of 11 that really have none. Its competing phases and elements may have used one too. Put on one zero, their energies agreed within 0.13 meV per atom in nine of ten, but about one magnetic run in fifty ended in another state."}, "notes": ["The moments are spins alone, and a site's is that within a sphere whose radius is about 0.4 of its atom's shortest bond.", "A label such as Cr1 counts that element's sites, in the structure's order.", "In our tests on oxides, the gap in r²SCAN with a U missed measured ones by 0.5 eV on average, and was about as often too wide as too narrow."], "caution": "Some of these results are doubtful; see the notes after them.", "structure": {"cell": {"a": 8.557, "b": 5.449, "c": 7.655, "beta": 95.12}, "sites": [["K", "2a", 0, 0, 0], ["Cr", "2c", 0, 0, 0.5], ["Cr", "4i", 0.374, 0, 0.7043], ["O", "4i", 0.2258, 0, 0.5537], ["O", "4i", 0.3167, 0, 0.897], ["O", "8j", 0.0179, 0.2489, 0.3183]], "relaxed_in": "r²SCAN+U (U = 1 eV on Cr)", "starting_structure": "a measured one from the Crystallography Open Database"}, "values": {"magnetic_order": "antiferromagnetic", "kind_of_order_is_decided_in_this_method": true, "net_moment_μB_per_formula_unit": 0.0, "site_moments_μB": {"Cr1": [2.3, -2.3], "Cr2": [0.05, -0.05], "O1": [0.03, -0.03]}, "list_of_orders": [{"order": "the ground state's order (spins opposed in half of the Cr1–Cr1 pairs at 5.07 Å and none at 7.66 Å)", "energy_meV_per_magnetic_atom": -6.2}, {"order": "spins opposed in half of the Cr1–Cr1 pairs at 5.07 Å and all at 7.66 Å", "energy_meV_per_magnetic_atom": -6.2}, {"order": "parallel spins", "energy_meV_per_magnetic_atom": 0}, {"order": "spins opposed in none of the Cr1–Cr1 pairs at 5.07 Å and all at 7.66 Å", "energy_meV_per_magnetic_atom": 0.0}, {"order": "spins opposed in all of the Cr1–Cr1 pairs at 5.07 Å and none at 7.66 Å", "energy_meV_per_magnetic_atom": 7.8}]}, "measured": ["The measured magnetic order is antiferromagnetic, by magnetic susceptibility (quoted by Vidya et al., Physical Review B, 2005).", "A real order can be non-collinear, or repeat over a longer distance than any of the few arrangements that are calculated."], "ground_state": {"method": "r²SCAN+U", "program": "dft", "energy_above_hull_meV_per_atom": 0}, "notes_on_the_results": {"notes": ["By their coarse meshes of k-points, the list's energies can be several meV off.", "Spins are opposed in half of the Cr1–Cr1 pairs at 5.07 Å and in all at 5.45 Å. The spins form alternating (110) layers, 4.6 Å apart.", "This is the lowest state found from seven collinear starts. The list's distances and energies, per magnetic atom, are from rougher runs with fewer k-points, on the structure relaxed from parallel spins. With the full k-points, and relaxed only where that promised a gain, this state lies 6.2 meV per magnetic atom below parallel spins. Relaxing this order promised next to no gain, so its structure is the one to which the parallel start relaxed. The list leaves out further states, from +7.9 up. The atoms that count as magnetic here are 1/3 of the Cr."]}}